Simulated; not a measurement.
{"formula": "Sr5P8", "space_group": "C2/m", "property": "effective masses", "method": {"name": "r²SCAN+rVV10 without spin–orbit coupling or phonons, as the bare bands' conductivity masses, averaged over each edge's carriers at 300 K", "program": "The DFT code and BoltzTraP2 26.3.1", "known_error": "In our tests against HSE06 with spin–orbit coupling, r²SCAN's mean masses were 8% off for the electrons of 12 semiconductors and 13% off for the holes of nine, which were mostly too light."}, "notes": ["A carrier's mass is the harmonic mean over directions.", "The distance to the next band is the least at one k-point, among the states within 0.1 eV of the edge.", "Coordinates of k are in the reciprocal axes of the conventional cell.", "The remaining notes are on the crystal's structure and ground state.", "The gap in r²SCAN+rVV10 is typically 20 to 30% too narrow, by our tests."], "caution": "Some of these results are doubtful; see the notes after them.", "values": {"electron_mass_mₑ": 0.63, "electron_masses_by_direction_mₑ": {"along b": 0.46, "at 16° from [101]": 0.55, "at 11° from [10−1]": 1.3}, "electron_density_of_states_mass_mₑ": 2.1, "effective_density_of_conduction_states_at_300_K_per_cm3": 7.5e+19, "conduction_bottom_at": "near k = (0.31, 1, −0.46)", "distance_to_the_next_conduction_band_eV": 0.22, "hole_mass_mₑ": 0.76, "hole_masses_by_direction_mₑ": {"at 2° from a": 0.46, "along b": 0.77, "at 2° from the normal to the ab plane": 2.1}, "hole_density_of_states_mass_mₑ": 1.4, "effective_density_of_valence_states_at_300_K_per_cm3": 4e+19, "valence_top_at": "near k = (0.65, 0, −0.37)", "distance_to_the_next_valence_band_eV": 0.28}, "structure": {"cell": {"a": 7.219, "b": 12.406, "c": 7.826, "beta": 108.19}, "sites": [["Sr", "2a", 0, 0, 0], ["Sr", "4g", 0, 0.3234, 0], ["Sr", "4h", 0, 0.1651, 0.5], ["P", "4i", 0.2891, 0, 0.7391], ["P", "4i", 0.4481, 0, 0.3393], ["P", "8j", 0.2245, 0.3527, 0.7352]], "relaxed_in": "r²SCAN+rVV10", "starting_structure": "a calculated one, made by putting other elements into a structure from the Materials Project or the Crystallography Open Database and relaxing it with the learned potential PET-OMat"}, "ground_state": {"method": "r²SCAN+rVV10", "program": "dft", "energy_above_hull_meV_per_atom": 5, "magnetic_order": "none"}, "notes_on_the_results": {"notes": ["HSE06 puts the conduction bottom at zone-boundary point k = (0, 0, 0.5), so the electrons' masses may differ from these."]}, "run_times": {"this_property": ["r²SCAN+rVV10 single point with band energies, 6 runs (13 atoms, 30 k-points): from 7 s (bands at 55 k-points) to 25 s (bands at 320 k-points) on 16 vCPUs (AMD EPYC), summing to 1.8 min.", "r²SCAN+rVV10 single point with band energies (13 atoms, 30 k-points, bands at 2 k-points): 13 s on 4 vCPUs (AMD EPYC).", "BoltzTraP2, band interpolation and Boltzmann transport (13 atoms, 5 bands, 733 irreducible k-points): 23 s on 4 vCPUs (Intel Xeon).", "Together these used 30 vCPU-minutes."]}}